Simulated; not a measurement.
{"formula": "Na2NiSi4O10", "space_group": "P-1", "property": "Bader charges", "method": {"name": "r²SCAN+U (U = 2.4 eV on Ni), with Bader's analysis of the density", "program": "our DFT code", "known_error": "In our tests on over 100 crystals, our DFT code's and VASP's mean charges of an element differed by 0.01 e in the median, and by about 0.3 e at most, in perchlorates, where our DFT code's match a calculation with all the electrons."}, "notes": ["Sites are numbered by element in the order of the structure's list, and are given only where an element's atoms differ by 0.05 e or more.", "A Bader charge is not an oxidation state: in a salt it's usually smaller, and in an alloy it also counts how the atoms share the space.", "Our own script averages the atoms' charges, and gives any maximum of the density on a bond between two like atoms of a non-metal or metalloid to those atoms.", "The remaining notes are on the crystal's structure and ground state.", "In our tests on oxides of divalent Mn or Ni, the gap in r²SCAN with a U was mostly too narrow, by up to 1.8 eV.", "r²SCAN+U can choose the wrong magnetic order, or give one to a crystal that really has none."], "caution": "The crystal's structure or ground state is in some doubt; see the notes after the results.", "structure": {"cell": {"a": 6.95, "b": 7.613, "c": 9.761, "alpha": 101.11, "beta": 103.01, "gamma": 115.61}, "sites": [["Na", "2i", 0.1608, 0.256, 0.4778], ["Na", "2i", 0.2422, 0.7757, 0.9206], ["Ni", "2i", 0.2459, 0.1863, 0.0765], ["Si", "2i", 0.1056, 0.8593, 0.2397], ["Si", "2i", 0.2592, 0.5584, 0.3035], ["Si", "2i", 0.3111, 0.1195, 0.7491], ["Si", "2i", 0.4104, 0.7882, 0.6396], ["O", "2i", 0.0672, 0.8917, 0.081], ["O", "2i", 0.0772, 0.1286, 0.6838], ["O", "2i", 0.0886, 0.6358, 0.2267], ["O", "2i", 0.1533, 0.3183, 0.2292], ["O", "2i", 0.2483, 0.8946, 0.6386], ["O", "2i", 0.2881, 0.5999, 0.4807], ["O", "2i", 0.3483, 0.04, 0.3655], ["O", "2i", 0.3835, 0.1387, 0.9188], ["O", "2i", 0.4441, 0.7124, 0.7775], ["O", "2i", 0.4903, 0.2986, 0.702]], "relaxed_in": "r²SCAN+U (U = 2.4 eV on Ni)", "starting_structure": "a calculated one from the Materials Project"}, "values": {"mean_charges_e": {"Na": 0.9, "Ni": 1.38, "Si": 3.33, "O": -1.65}, "charges_of_unlike_sites_e": {"O1": -1.55, "O2": -1.7, "O3": -1.7, "O4": -1.59, "O5": -1.7, "O6": -1.7, "O7": -1.7, "O8": -1.59, "O9": -1.58, "O10": -1.7}, "mean_basin_volumes_Å3": {"Na": 9.0, "Ni": 10.9, "Si": 2.8, "O": 17.0}}, "ground_state": {"method": "r²SCAN+U", "program": "our DFT code", "energy_above_hull_meV_per_atom": 7, "magnetic_order": "ferromagnetic", "kind_of_order_is_decided_in_this_method": false}, "notes_on_the_results": {"notes": ["The basins leave out 2% of the cell, where the density is under 0.001 electrons per bohr³.", "The remaining notes are on the crystal's structure and ground state.", "The magnetic order is undecided, since the lowest states are too close to rank with confidence.", "The gap depends on the order: in r²SCAN+U and on the same k-points, another state, with opposed spins and no net moment, has a gap that is 0.07 eV wider."]}, "run_times": {"this_property": ["Our DFT code, r²SCAN+U single point with Bader charges (34 atoms, 96 k-points, spin-polarised): 2.1 min on 16 vCPUs (AMD EPYC)."]}}